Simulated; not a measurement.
{"formula": "K2H7P3O9", "space_group": "P-1", "property": "Seebeck coefficient against doping and temperature", "of": {"carriers": "electrons"}, "method": {"name": "Boltzmann equation at a constant relaxation time, on r²SCAN's bands with spin–orbit coupling", "program": "The DFT code and BoltzTraP2 26.3.1", "known_error": "In our only tests with gaps over 1 eV in r²SCAN, on three oxides and TiCoSb, whose gaps reach 2.2 eV, it fell short of all 14 measured coefficients, typically by a third. Our checks add no k-points between the lines that a note describes, so a value can occasionally be off by several times what they show, above all where many bands cross near an edge, as in a supercell."}, "notes": ["Each mass is that of one parabolic band with as many electrons and the same conductivity or Seebeck coefficient.", "The values without an axis are for grains of all orientations side by side. In so low a symmetry the axes are the conductivity's principal ones, which are found anew at each doping and temperature.", "While one sign of carrier conducts, the coefficient depends on how the relaxation time changes with energy, and not on its length. The second set of values has scattering in proportion to the density of states, which in doped crystals missed measurements by more, nearly always falling short, and sometimes had the wrong sign.", "The highest power factor is sought among the dopings of 10¹⁷ to 10²¹ per cm³ that give the coefficient the carriers' own sign, and leave the Fermi level within 0.5 eV of the gap.", "Doping only moves the Fermi level in the static crystal's bands, which is crude at 10²¹ per cm³. Phonon drag and polarons are left out, and whether the crystal can be so doped or so heated isn't calculated.", "The remaining notes are on the crystal's structure and ground state.", "The gap in r²SCAN is typically 20 to 30% too narrow, by our tests."], "structure": {"cell": {"a": 7.601, "b": 8.504, "c": 8.984, "alpha": 78.63, "beta": 67.39, "gamma": 87.57}, "sites": [["K", "2i", 0.0871, 0.0784, 0.152], ["K", "2i", 0.1842, 0.5972, 0.0971], ["H", "2i", 0.1549, 0.5885, 0.5035], ["H", "2i", 0.202, 0.2554, 0.6355], ["H", "2i", 0.2497, 0.9146, 0.4222], ["H", "2i", 0.3531, 0.2949, 0.2503], ["H", "2i", 0.4243, 0.5186, 0.6628], ["H", "2i", 0.4293, 0.9147, 0.6239], ["H", "2i", 0.4485, 0.8228, 0.2101], ["P", "2i", 0.0337, 0.7189, 0.5158], ["P", "2i", 0.3558, 0.3658, 0.7555], ["P", "2i", 0.4398, 0.8955, 0.7785], ["O", "2i", 0.0035, 0.2406, 0.6408], ["O", "2i", 0.1338, 0.3213, 0.3228], ["O", "2i", 0.1521, 0.8601, 0.5299], ["O", "2i", 0.178, 0.3747, 0.9013], ["O", "2i", 0.2465, 0.9078, 0.9072], ["O", "2i", 0.3362, 0.264, 0.6354], ["O", "2i", 0.401, 0.9895, 0.2388], ["O", "2i", 0.4711, 0.7038, 0.2026], ["O", "2i", 0.4933, 0.2825, 0.1878]], "relaxed_in": "r²SCAN", "starting_structure": "a measured one from the Crystallography Open Database"}, "values": {"net_doping_per_cm3": [1e+18, 1e+19, 1e+20, 1e+21], "seebeck_coefficient_microvolt_per_K": {"300 K": [-682, -484, -286, -84], "600 K": [-723, -524, -325, -121], "900 K": [-749, -550, -352, -151]}, "seebeck_coefficient_with_scattering_by_density_of_states_microvolt_per_K": {"300 K": [-665, -466, -270, -77], "600 K": [-715, -517, -318, -117], "900 K": [-744, -546, -347, -148]}, "seebeck_coefficient_by_axis_microvolt_per_K": {"best conducting": {"300 K": [-682, -483, -285, -78], "600 K": [-715, -516, -317, -110], "900 K": [-739, -540, -342, -143]}, "second": {"300 K": [-697, -499, -300, -96], "600 K": [-736, -538, -338, -132], "900 K": [-756, -558, -358, -149]}, "third": {"300 K": [-658, -460, -262, -73], "600 K": [-721, -522, -324, -134], "900 K": [-767, -569, -371, -181]}}, "conductivity_over_relaxation_time_1e18_per_ohm_m_s": {"300 K": [0.0078, 0.078, 0.77, 6.6], "600 K": [0.0059, 0.059, 0.58, 4.9], "900 K": [0.0046, 0.046, 0.45, 3.9]}, "conductivity_over_relaxation_time_by_axis_1e18_per_ohm_m_s": {"best conducting": {"300 K": [0.013, 0.13, 1.3, 11], "600 K": [0.0093, 0.093, 0.91, 7.5], "900 K": [0.0069, 0.069, 0.68, 5.7]}, "second": {"300 K": [0.0068, 0.068, 0.68, 6.5], "600 K": [0.0058, 0.057, 0.57, 5.1], "900 K": [0.0047, 0.047, 0.47, 4.1]}, "third": {"300 K": [0.0038, 0.038, 0.36, 2.5], "600 K": [0.0025, 0.025, 0.25, 2.0], "900 K": [0.0021, 0.021, 0.2, 1.8]}}, "fermi_level_above_the_conduction_band_bottom_eV": {"300 K": [-0.15, -0.09, -0.03, 0.06], "600 K": [-0.35, -0.23, -0.11, 0.04], "900 K": [-0.56, -0.38, -0.2, 0.0]}, "conductivity_mass_in_electron_masses": {"300 K": [3.6, 3.6, 3.7, 4.3], "600 K": [4.8, 4.8, 4.9, 5.8], "900 K": [6.2, 6.2, 6.3, 7.3]}, "seebeck_mass_in_electron_masses": {"300 K": [4.3, 4.3, 4.2, 2.9], "600 K": [3.0, 2.9, 2.9, 2.3], "900 K": [2.4, 2.4, 2.4, 2.1]}, "highest_power_factor_over_relaxation_time_1e10_W_per_m_K2_s": {"300 K": 8.2, "600 K": 9.1, "900 K": 9.5}, "doping_at_that_power_factor_per_cm3": {"300 K": 3e+20, "600 K": 4e+20, "900 K": 6e+20}, "seebeck_coefficient_at_that_power_factor_microvolt_per_K": {"300 K": -183, "600 K": -194, "900 K": -195}, "gap_of_these_bands_eV": 7.28}, "ground_state": {"method": "r²SCAN", "program": "dft", "energy_above_hull_meV_per_atom": 18, "magnetic_order": "none"}, "notes_on_the_results": {"notes": ["The bands have a gap of 7.28 eV, against a gap of 7.28 eV without spin–orbit coupling.", "Within 0.3 eV of their bottom, the conduction bands have minima at Γ (one valley), at a point near k = (0.1, 0.02, 0.4) (2 valleys, 0.17 eV higher) and at the zone-boundary point k = (0.5, −0.5, 0) (one valley, 0.19 eV higher). Here k is in the reciprocal axes of the conventional cell. Valleys with a barrier of under 15 meV between them count as one. Where two bands cross, the interpolation can make the crossing look like a valley.", "The sums count the calculated bands' states within 1.2 eV of the band edges, with BoltzTraP2's limit on the Fermi function's argument (fd._FD_XMAX) set to 60. For the second set, our script finds the mean squared velocity at each energy in bins of 0.005 meV, on up to eight randomly shifted k-meshes.", "BoltzTraP2 interpolated the bands from 418 k-points that symmetry leaves distinct, and misses further points near the edges by about 1 meV. The crystal's lattice planes lie up to 8.3 Å apart, so each k-point near a band edge was put on a line of 16 across the zone, at right angles to those planes. As a check, the sums were repeated with lines of half as many, and with a Fourier series that is smoother from one line to the next, each time with other random shifts. That changes the given tables of Seebeck coefficients and conductivities by 3% or less, with a coefficient's size taken as at least 86 μV/K and at most 500."]}, "run_times": {"this_property": ["r²SCAN+SOC single point with band energies, 2 runs (42 atoms, 3×3×3 k-mesh): 54 s (bands at 42 k-points) and 3.5 min (bands at 103 k-points) on 16 vCPUs (Intel Xeon).", "r²SCAN+SOC single point with band energies, 2 runs (42 atoms, 3×3×3 k-mesh): 2.6 min (bands at 155 k-points) and 2.7 min (bands at 156 k-points) on 16 vCPUs (Intel Xeon).", "BoltzTraP2, band interpolation and Boltzmann transport, 3 runs (42 atoms, 29 bands): from 26 s to 31 s (both of those: 418 irreducible k-points) on 4 vCPUs (AMD EPYC), summing to 87 s.", "BoltzTraP2, band interpolation and search for valleys (42 atoms, 29 bands, 113 irreducible k-points): 1 s on 4 vCPUs (AMD EPYC).", "Together these used 2.7 vCPU-hours."]}}